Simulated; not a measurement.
{"formula": "InP", "crystal": "InP", "space_group": "F-43m", "property": "how much a point defect lowers the lattice thermal conductivity", "of": {"defect": "Cd on In's site", "site": "4a (0, 0, 0)", "charge": -1, "unpaired_electrons": 0, "guest's_distance_from_that_site_in_r²SCAN_Å": 0.0, "masses_amu": {"Cd": 112.4, "In": 114.8}, "1e20_per_cm3_as_percent_of_the_atoms": 0.26}, "series": ["Defects on In's site in InP, at a charge of −1, as scatterers of heat", "Cd on In's site in InP, at each charge, as a scatterer of heat", "Cd on In's site in different crystals, at a charge of −1, as a scatterer of heat"], "method": {"programs": "VASP 6.6.1 for the forces, phono3py 4.13 for three-phonon scattering and the Boltzmann equation, FourPhonon 1.3 for four-phonon scattering, and our own scripts for the sum over the three lowest branches, isotope scattering (by Tamura's formula), relaxations, force constants and T-matrix", "steps": ["The defect's spin and starting structure were taken from a separate search of ours in VASP, among several structures. By that search's energies in r²SCAN+rVV10, set against HSE06's band edges, this is its stable charge for Fermi levels from 0.04 to 1.42 eV above the valence-band top, in a gap of 1.42 eV.", "It was relaxed in r²SCAN in supercells of 64 and 216 sites, and from r²SCAN's structure in HSE06 and in PBEsol in 64, each at that method's own lattice constants, in a uniform background charge. Since one k-point can distort a defect in the small supercell, r²SCAN relaxed it there with 4 symmetric ones, and the force that one alone then leaves was taken out of the other two methods' relaxations. Its distances and stretching constants are given for the large supercell in r²SCAN, and for the small one in the other two.", "In each of those, force constants were calculated for the guest and its first neighbours, and for any far-moved or spin-bearing atoms and their neighbours, by moves of ±0.02 Å, with symmetry used for equivalent atoms. In r²SCAN's small supercell that was done for the nearest 17 atoms, out to about the second neighbours, and every method takes the outer ones' part from there. HSE06 and PBEsol take the change from the small supercell to the large one from r²SCAN. Further out, to about 12 Å, the change in the force constants comes from the defect's strain and the pure crystal's third-order constants.", "Each phonon's rate of scattering is the T-matrix's, which holds to all orders for one defect in an endless crystal (after Mingo and others, 2010). It's averaged over the defect's orientations, multiplied by the concentration, and added to the phonon's other rates. A rate that is given for a frequency is a weighted mean over the phonons within about 12% of it, each scaled to it as the fourth power (or within about 20% and as the square, for the pure crystal's). So near a sharp resonance it can be far from the rate at that very frequency. Mass and bonds interfere, so their separate parts don't add up to the whole. A resonance here is a frequency at which one scattering channel's phase shift rises through an odd multiple of π/2, where that channel scatters as strongly as it can. It may be sharp or very broad, and is counted only if the shift goes on by at least 0.1π before it falls back. The shifts are found with the crystal's spectrum smoothed over about 0.2% of its highest frequency, so a resonance that needs a sharper feature of that spectrum, such as a flat band's edge, isn't counted. In 200 tests on coarser grids of frequencies and wavevectors, 96% gave the same result within 3%. In the others the lowest resonance moved by up to 60%, or was found on only one grid.", "The pure crystal was relaxed in each method, at 0 K and with no thermal expansion. HSE06's was relaxed in r²SCAN with the hybrid's change in the forces and stress added, as found in a supercell of 64 atoms.", "Its harmonic force constants come from moving each atom by ±0.02 Å, in r²SCAN in a supercell of 216 atoms. HSE06's and PBEsol's are those, plus the method's own difference from r²SCAN in 64 atoms. Each supercell has one k-point, away from Γ, and a cutoff of 420 eV. The host's In has its d shell in the PAW core. The dipoles' long-range part has VASP's Born charges in PBEsol, and the electronic permittivity in r²SCAN from our DFT code. It's multiplied by 1.01 in HSE06 and 0.87 in PBEsol, as fitted to their distant force constants.", "Its third- and fourth-order constants were fitted to the forces in small, randomly shaken supercells, in r²SCAN and in PBEsol. HSE06 has no fit of its own. It takes r²SCAN's, with the third order multiplied by 1.04, the ratio of the two methods' cubic forces in one shaken supercell.", "The conductivity is the lattice's alone, with three-phonon, four-phonon and natural isotope scattering, and is a mean over directions unless one is named. Relaxation times were summed over a mesh of 29,791 wavevectors, except in the three lowest branches, which our own script summed over 6,000 distinct ones that crowd towards Γ. There the three- and four-phonon rates are interpolated, with the three-phonon ones near Γ calculated on meshes two and four times as fine. For longer waves than were calculated, both are taken to fall as the square of the frequency. What the full solution of the Boltzmann equation adds to the relaxation times' result was taken from a mesh of 9,261 wavevectors, and the tunnelling between branches was added."], "known_error": "This method missed our pass mark against measurements at 300 K. For 11 impurities that give few free carriers, r²SCAN's added thermal resistivity is typically off by a factor of 1.6, either way, where the mark was 1.5. The worst three are off by 2.5 to 3, and the conductivity itself typically by 22%. Of 21 pairs of their samples that differ clearly, 15 are in the right order. A twelfth impurity gave no result. It's much worse for dopants that give free carriers. For five in Si, 3C-SiC and GaN, the measured added resistivity is typically four times r²SCAN's, and can be far more, probably because the carriers' own scattering is left out. So these values aren't those of a crystal with that many free carriers. The change in the force constants is cut off beyond the nearest atoms, in every method alike. Against r²SCAN's own forces for a frozen sound wave, on ten dopants, that put the bonds' part of the scattering off by about 10% in the middle of the acoustic band, and by a typical factor of 1.5 (2.7 at worst) at the lowest frequencies tested, either way. Against published calculations of 12 defects, r²SCAN's added resistivity is within 40% for nine. For three shallow dopants it's about two to four times smaller than theirs, which we haven't explained."}, "results": {"r²SCAN": {"mean_conductivity_at_300_K_without_free_carriers_W_per_m_K": {"pure": 63.4, "1e17 per cm³": 63.4, "1e18 per cm³": 63.0, "1e19 per cm³": 59.8, "1e20 per cm³": 44.3, "1e21 per cm³": 23.5}, "defects_per_cm3_that_lower_it_by": {"a tenth": 1.9e+19, "half": 3.6e+20}, "with_1e20_defects_per_cm3": {"fall_at_300_K_percent": 30, "added_thermal_resistivity_at_300_K_m_K_per_kW": 6.8, "conductivity_at_300_K_with_part_of_the_scattering_W_per_m_K": {"the change of mass alone": 63.3, "the change of the bonds alone": 43.2}, "other_conductivities_W_per_m_K": {"at 200 K": {"pure": 114, "with_defects": 67.2}, "at 400 K": {"pure": 41.8, "with_defects": 32.4}, "at 600 K": {"pure": 23.1, "with_defects": 20.0}, "with boundaries that limit free paths to 20 nm, at 300 K": {"pure": 5.05, "with_defects": 4.46}, "with boundaries that limit free paths to 100 nm, at 300 K": {"pure": 14.2, "with_defects": 11.2}, "with boundaries that limit free paths to 1000 nm, at 300 K": {"pure": 36.9, "with_defects": 26.3}}, "below_which_half_of_the_heat_is_carried_by_relaxation_times_at_300_K": {"frequency_THz": {"pure": 1.5}, "free_path_nm": {"pure": 620}}, "mean_scattering_rates_of_phonons_at_300_K_per_ns": {"0.5 THz": {"by_the_defects": 0.0073, "by_their_mass_alone": 2.3e-05, "by_their_bonds_alone": 0.0074, "in_the_pure_crystal": 1.2}, "1 THz": {"by_the_defects": 0.19, "by_their_mass_alone": 0.00054, "by_their_bonds_alone": 0.2, "in_the_pure_crystal": 5.0}, "1.5 THz": {"by_the_defects": 4.5, "by_their_mass_alone": 0.0064, "by_their_bonds_alone": 5.2, "in_the_pure_crystal": 5.9}, "2 THz": {"by_the_defects": 24, "by_their_mass_alone": 0.051, "by_their_bonds_alone": 25, "in_the_pure_crystal": 20}}}, "lowest_resonance": "none up to 3.2 THz, below which over 90% of the pure crystal's heat is carried", "the_guest's_neighbours": [{"to": "4 P", "distance_Å": 2.56, "stretching_constant_eV_per_Å2": 4.2}], "In's_neighbours_in_the_pure_crystal": [{"to": "4 P", "distance_Å": 2.58, "stretching_constant_eV_per_Å2": 5.6}], "principal_stiffnesses_against_moving_that_atom_alone_eV_per_Å2": {"Cd": [6.0, 6.0, 6.0], "In in the pure crystal": [9.1, 9.1, 9.1]}}, "HSE06": {"mean_conductivity_at_300_K_without_free_carriers_W_per_m_K": {"pure": 70.2, "1e17 per cm³": 70.1, "1e18 per cm³": 69.7, "1e19 per cm³": 66.3, "1e20 per cm³": 49.2, "1e21 per cm³": 25.9}, "defects_per_cm3_that_lower_it_by": {"a tenth": 2e+19, "half": 3.6e+20}, "with_1e20_defects_per_cm3": {"fall_at_300_K_percent": 30, "added_thermal_resistivity_at_300_K_m_K_per_kW": 6.1, "conductivity_at_300_K_with_part_of_the_scattering_W_per_m_K": {"the change of mass alone": 70.0, "the change of the bonds alone": 48.0}, "other_conductivities_W_per_m_K": {"at 200 K": {"pure": 124, "with_defects": 74.2}, "at 400 K": {"pure": 46.4, "with_defects": 36.0}, "at 600 K": {"pure": 26.5, "with_defects": 22.7}, "with boundaries that limit free paths to 20 nm, at 300 K": {"pure": 5.17, "with_defects": 4.56}, "with boundaries that limit free paths to 100 nm, at 300 K": {"pure": 14.8, "with_defects": 11.7}, "with boundaries that limit free paths to 1000 nm, at 300 K": {"pure": 39.8, "with_defects": 28.6}}, "below_which_half_of_the_heat_is_carried_by_relaxation_times_at_300_K": {"frequency_THz": {"pure": 1.6}, "free_path_nm": {"pure": 690}}, "mean_scattering_rates_of_phonons_at_300_K_per_ns": {"0.5 THz": {"by_the_defects": 0.0066, "by_their_mass_alone": 2.1e-05, "by_their_bonds_alone": 0.0067, "in_the_pure_crystal": 1.1}, "1 THz": {"by_the_defects": 0.16, "by_their_mass_alone": 0.00046, "by_their_bonds_alone": 0.16, "in_the_pure_crystal": 4.9}, "1.5 THz": {"by_the_defects": 2.9, "by_their_mass_alone": 0.0048, "by_their_bonds_alone": 3.3, "in_the_pure_crystal": 4.6}, "2 THz": {"by_the_defects": 25, "by_their_mass_alone": 0.042, "by_their_bonds_alone": 26, "in_the_pure_crystal": 17}}}, "lowest_resonance": "none up to 3.5 THz, below which over 90% of the pure crystal's heat is carried", "the_guest's_neighbours": [{"to": "4 P", "distance_Å": 2.56, "stretching_constant_eV_per_Å2": 4.2}], "In's_neighbours_in_the_pure_crystal": [{"to": "4 P", "distance_Å": 2.56, "stretching_constant_eV_per_Å2": 5.8}], "principal_stiffnesses_against_moving_that_atom_alone_eV_per_Å2": {"Cd": [6.2, 6.2, 6.2], "In in the pure crystal": [9.4, 9.4, 9.4]}}, "PBEsol": {"mean_conductivity_at_300_K_without_free_carriers_W_per_m_K": {"pure": 52.4, "1e17 per cm³": 52.4, "1e18 per cm³": 52.2, "1e19 per cm³": 50.3, "1e20 per cm³": 39.4, "1e21 per cm³": 22.0}, "defects_per_cm3_that_lower_it_by": {"a tenth": 2.7e+19, "half": 5.3e+20}, "with_1e20_defects_per_cm3": {"fall_at_300_K_percent": 25, "added_thermal_resistivity_at_300_K_m_K_per_kW": 6.3, "conductivity_at_300_K_with_part_of_the_scattering_W_per_m_K": {"the change of mass alone": 52.3, "the change of the bonds alone": 38.6}, "other_conductivities_W_per_m_K": {"at 200 K": {"pure": 97.6, "with_defects": 62.3}, "at 400 K": {"pure": 34.2, "with_defects": 28.2}, "at 600 K": {"pure": 18.5, "with_defects": 16.7}, "with boundaries that limit free paths to 20 nm, at 300 K": {"pure": 4.65, "with_defects": 4.21}, "with boundaries that limit free paths to 100 nm, at 300 K": {"pure": 12.4, "with_defects": 10.3}, "with boundaries that limit free paths to 1000 nm, at 300 K": {"pure": 30.6, "with_defects": 23.4}}, "below_which_half_of_the_heat_is_carried_by_relaxation_times_at_300_K": {"frequency_THz": {"pure": 1.4}, "free_path_nm": {"pure": 630}}, "mean_scattering_rates_of_phonons_at_300_K_per_ns": {"0.5 THz": {"by_the_defects": 0.0076, "by_their_mass_alone": 2.7e-05, "by_their_bonds_alone": 0.0077, "in_the_pure_crystal": 1.5}, "1 THz": {"by_the_defects": 0.22, "by_their_mass_alone": 0.00068, "by_their_bonds_alone": 0.24, "in_the_pure_crystal": 4.5}, "1.5 THz": {"by_the_defects": 6.1, "by_their_mass_alone": 0.01, "by_their_bonds_alone": 7.1, "in_the_pure_crystal": 9.6}, "2 THz": {"by_the_defects": 17, "by_their_mass_alone": 0.055, "by_their_bonds_alone": 18, "in_the_pure_crystal": 27}}}, "lowest_resonance": "none up to 2.9 THz, below which over 90% of the pure crystal's heat is carried", "the_guest's_neighbours": [{"to": "4 P", "distance_Å": 2.54, "stretching_constant_eV_per_Å2": 4.4}], "In's_neighbours_in_the_pure_crystal": [{"to": "4 P", "distance_Å": 2.57, "stretching_constant_eV_per_Å2": 5.6}], "principal_stiffnesses_against_moving_that_atom_alone_eV_per_Å2": {"Cd": [6.2, 6.2, 6.2], "In in the pure crystal": [8.9, 8.9, 8.9]}}}, "agreement": "At 300 K, 1e20 of these defects per cm³ lower the mean conductivity by 30% in r²SCAN, 30% in HSE06 and 25% in PBEsol. So the methods agree closely on the added resistivity, whose largest value is 1.12 times the smallest. Beside that of the In that it replaces, the guest's mean stiffness is 34% lower in r²SCAN, 34% lower in HSE06 and 30% lower in PBEsol. In every method the change of the bonds alone scatters more than that of mass. None of them has a resonance in the range that was searched.", "structure": {"host": {"cell_in_Å": {"r²SCAN": {"a": 5.947}, "HSE06": {"a": 5.922}, "PBEsol": {"a": 5.932}}, "sites_in_r²SCAN": [["In", "4a", 0.0, 0.0, 0.0], ["P", "4c", 0.25, 0.25, 0.25]], "starting_structure": "a measured one from the Crystallography Open Database"}, "the_guest's_place_in_r²SCAN_as_fractions_of_the_cell": [0.0, 0.0, 0.0], "nearby_atoms_in_r²SCAN_in_Å_from_the_guest_with_x_along_a_and_y_in_the_plane_of_a_and_b": [["Cd", 0.0, 0.0, 0.0], ["P", 1.48, 1.48, 1.48], ["P", -1.48, -1.48, 1.48], ["P", -1.48, 1.48, -1.48], ["P", 1.48, -1.48, -1.48], ["In", 2.96, 2.96, 0.03], ["In", -2.96, -2.96, 0.03], ["In", -2.96, 0.03, -2.96], ["In", -0.03, 2.96, -2.96], ["In", 2.96, 0.03, 2.96], ["In", -0.03, -2.96, 2.96], ["In", 2.96, -2.96, -0.03], ["In", 0.03, -2.96, -2.96], ["In", 2.96, -0.03, -2.96], ["In", -2.96, 2.96, -0.03], ["In", -2.96, -0.03, 2.96], ["In", 0.03, 2.96, 2.96]]}, "notes": {"on all the methods": ["These values are for this defect alone, spread at random, with no clusters or precipitates. The higher concentrations may be far more than the crystal can dissolve.", "A charged defect comes with free carriers or with other defects that balance its charge, and their own scattering is left out, as is any heat that carriers conduct. For a shallow dopant, the free carriers can scatter more than the dopant does.", "The charge's pull on the ions is included only within the supercell. In 16 tests in r²SCAN, carrying it on to 11 Å by Coulomb's law typically raised the added resistivity by about 10% (from −4 to +21%), so it's probably a little low here, unless other charges screen that pull. The rates at the lowest frequencies typically rose by half, and at most nearly threefold, while some others fell. In 56 more tests it moved the lowest resonance by over 10% in about a tenth, and at most by a factor of two.", "Spin–orbit coupling is left out.", "In r²SCAN, the added resistivity at 1e20 per cm³ changes by 1.3% without the finest mesh of wavevectors, by relaxation times, and by 5.6% if the second neighbours' own force constants come from the strain alone.", "The pure crystal's own force constants and scattering rates were calculated once beforehand, in 161 core-hours, which the runs below leave out.", "VASP prints its BRMIX warning once in a charged cell's first, rough run, since that starts from neutral atoms' density. That one is harmless."]}, "run_times": ["r²SCAN relaxation in VASP, 2 runs (64 to 216 atoms): 227 to 887 s each on 32 vCPUs (AMD EPYC).", "r²SCAN relaxation in VASP (64 atoms): 56 s on 16 vCPUs (AMD EPYC).", "r²SCAN force constants in VASP (64 atoms): 449 s on 16 vCPUs (AMD EPYC).", "the change in the force constants, and the supercell's stability, 4 runs: 1 to 2 s each on 4 vCPUs (AMD EPYC, Intel Xeon).", "r²SCAN force constants in VASP, 2 runs (216 atoms): 1,295 to 1,740 s each on 32 vCPUs (Intel Xeon).", "the T-matrix, and the Boltzmann equation in phono3py, 3 runs: 271 to 429 s each on 16 vCPUs (AMD EPYC, Intel Xeon).", "the scattering's phase shifts, for any resonances, 3 runs: 74 to 93 s each on 16 vCPUs (AMD EPYC, Intel Xeon).", "HSE06 relaxation in VASP (64 atoms): 283 s on 16 vCPUs (Intel Xeon).", "HSE06 force constants in VASP (64 atoms): 1,019 s on 16 vCPUs (Intel Xeon).", "PBEsol relaxation in VASP, 2 runs (64 atoms): 266 to 401 s each on 16 vCPUs (Intel Xeon).", "PBEsol force constants in VASP (64 atoms): 225 s on 16 vCPUs (AMD EPYC)."]}